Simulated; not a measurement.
{"formula": "Rb2LuScS4", "space_group": "P-3m1", "property": "Bader charges", "method": {"name": "r²SCAN+rVV10, with Bader's analysis of the density", "program": "our DFT code", "known_error": "In our tests on over 100 crystals, our DFT code's and VASP's mean charges of an element differed by 0.01 e in the median, and by about 0.3 e at most, in perchlorates, where our DFT code's match a calculation with all the electrons."}, "notes": ["A Bader charge is not an oxidation state: in a salt it's usually smaller, and in an alloy it also counts how the atoms share the space.", "Our own script averages the atoms' charges, and gives any maximum of the density on a bond between two like atoms of a non-metal or metalloid to those atoms.", "The remaining notes are on the crystal's structure and ground state.", "The gap in r²SCAN+rVV10 is typically 20 to 30% too narrow, by our tests."], "values": {"mean_charges_e": {"Rb": 0.79, "Lu": 1.99, "Sc": 1.9, "S": -1.37}, "mean_basin_volumes_Å3": {"Rb": 26.1, "Lu": 13.7, "Sc": 10.5, "S": 30.5}}, "structure": {"cell": {"a": 3.89, "c": 15.142}, "sites": [["Rb", "2d", "1/3", "2/3", 0.2531], ["Lu", "1a", 0, 0, 0], ["Sc", "1b", 0, 0, 0.5], ["S", "2d", "1/3", "2/3", 0.5906], ["S", "2d", "1/3", "2/3", 0.9029]], "relaxed_in": "r²SCAN+rVV10", "starting_structure": "a calculated one from the Open Quantum Materials Database"}, "ground_state": {"method": "r²SCAN+rVV10", "program": "our DFT code", "energy_above_hull_meV_per_atom": 4, "magnetic_order": "none"}, "run_times": {"this_property": ["Our DFT code, r²SCAN+rVV10 single point with Bader charges (8 atoms, 225 k-points): 17 s on 4 vCPUs (Intel Xeon)."]}}